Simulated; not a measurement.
{"formula": "HgCr2Se4", "space_group": "Fd-3m", "property": "sound speeds, the Debye temperature, and rough estimates of the thermal conductivity", "method": {"name": "Christoffel's equation for sound, starting from the crystal as relaxed in PBE+U (U = 2.8 eV on Cr)", "program": "dft", "run_in": "PBE+U", "by_quantity": ["Debye temperature, longitudinal speed of sound, transverse speed of sound: PBE+U, from the elastic constants"], "in_general": "The elastic constants, from strained cells in the ground state's own method, give the speeds and the Debye temperature. Cahill's model gives the conductivity of a glass, and Slack's formula a rough one for the crystal, with no scattering calculated and the anharmonicity guessed from Poisson's ratio. In our test on 51 measured crystals, with r²SCAN's elastic constants, Slack's was typically off by a factor of 2.6, either way. The ground state's own program gives the stresses. Our own scripts fit the elastic constants to them, and apply the published formulas."}, "values": {"longitudinal_sound_speed_of_a_polycrystal_in_km/s": 3.76, "shear_sound_speed_of_a_polycrystal_in_km/s": 1.9, "Debye_mean_of_the_sound_speeds_in_km/s": 2.12, "highest_sound_speed_in_any_direction_in_km/s": 3.95, "lowest_sound_speed_in_any_direction_in_km/s": 1.56, "acoustic_impedance_of_a_polycrystal_in_MRayl": 23.4, "Debye_temperature_from_the_elastic_constants_in_K": 219, "least_lattice_thermal_conductivity_at_300_K_by_Cahill's_model_in_W/(m_K)": 0.49, "lattice_thermal_conductivity_at_300_K_by_Slack's_formula_in_W/(m_K)": null}, "structure": {"origin_choice": 2, "cell": {"a": 10.983}, "sites": [["Hg", "8a", 0.125, 0.125, 0.125], ["Cr", "16d", 0.5, 0.5, 0.5], ["Se", "32e", 0.2658, 0.2658, 0.2658]], "relaxed_in": "PBE+U (U = 2.8 eV on Cr)", "starting_structure": "a calculated one from the Materials Project"}, "notes_on_the_results": {"notes": ["Sound, from the elastic constants by the DFT code's PBE+U: in a polycrystal 3.76 km/s lengthwise and 1.90 in shear, from a bulk modulus of 58.2 GPa, a shear modulus of 22.5 GPa and a density of 6.22 g/cm³. Its acoustic impedance is 23.4 MRayl.", "The three waves' speeds in km/s are 3.55, 2.17 and 2.17 along a. Over all directions they range from 1.56 to 3.95.", "Debye temperature: 219 K, from a mean speed of 2.12 km/s, which is over the single crystal's directions and weights the slowest waves most.", "Cahill's model gives 0.49 W/(m K) at 300 K for the conductivity that its lattice would have as a glass, which is roughly the least that it could have.", "In PBE+U it is a metal, whose electrons carry and scatter heat, so Slack's estimate is left out."]}, "run_times": {"this_calculation": ["PBE+U relaxation in a fixed cell for the elastic constants, 3 runs (14 atoms, 9×9×9 k-mesh, spin-polarised): from 14 s (1 step) to 2.7 min (4 steps) on 16 vCPUs (AMD EPYC), summing to 5.6 min."]}}